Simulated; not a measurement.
{"formula": "Ti6Co5Rh", "space_group": "Immm", "property": "magnetic ground state among collinear orders", "method": {"name": "r²SCAN", "program": "dft", "known_error": "On metals of V to Ni other than oxides and halides in our tests, it told rightly whether a magnet has a net moment or is an antiferromagnet in 82 of 96, made strong magnets' net moments 14% too large on average, and gave moments to 13 of 22 that have no magnetic order. Its competing phases and elements may have used any of our builds. Put on one zero, their energies agreed within 0.13 meV per atom in nine of ten, but about one magnetic run in fifty ended in another state."}, "notes": ["The moments are spins alone, and a site's is that within a sphere whose radius is about 0.4 of its atom's shortest bond.", "A label such as Ti1 counts that element's sites, in the structure's order.", "The polarisation is averaged over about 0.1 eV.", "Moments that are too large can reverse the polarisation's sign, as they do in iron.", "r²SCAN puts the magnetic metals Cr, Fe and Co too low in energy beside many of their compounds, so one that has been made can seem unstable, most of all where that element is among its competing phases.", "In our tests r²SCAN made most magnetic metals' net moments too large, a few by over half. A weak moment can be several times too large, and even a large one may not be real."], "caution": "Some of these results are doubtful; see the notes after them.", "values": {"magnetic_order": "ferromagnetic", "kind_of_order_is_decided_in_this_method": true, "net_moment_μB_per_formula_unit": 5.27, "magnetisation_T": 0.38, "site_moments_μB": {"Ti1": -0.16, "Ti2": -0.18, "Co1": 1.44, "Co2": 1.46, "Co3": 1.45, "Rh": 0.24}, "spin_polarisation_at_fermi_level_percent": 65, "list_of_orders": [{"order": "parallel spins", "energy_meV_per_magnetic_atom": 0}, {"order": "spins opposed in 1/4 of the Co1–Co2 pairs at 3.00 Å, 1/8 of the Co2–Co3 pairs at 3.02 Å and 1/4 of the Co1–Co3 pairs at 4.25 Å", "energy_meV_per_magnetic_atom": 39}, {"order": "spins opposed in all of the Co1–Co2 pairs at 3.00 Å, none of the Co2–Co3 pairs at 3.02 Å and all of the Co1–Co3 pairs at 4.25 Å", "energy_meV_per_magnetic_atom": 46}]}, "structure": {"cell": {"a": 4.252, "b": 6.018, "c": 12.769}, "sites": [["Ti", "4g", 0, 0.2435, 0], ["Ti", "8l", 0, 0.2532, 0.3306], ["Co", "2b", 0, 0.5, 0.5], ["Co", "4i", 0, 0, 0.1659], ["Co", "4j", 0.5, 0, 0.3341], ["Rh", "2c", 0.5, 0.5, 0]], "relaxed_in": "r²SCAN", "starting_structure": "a calculated one from the Alexandria database"}, "ground_state": {"method": "r²SCAN", "program": "dft", "energy_above_hull_meV_per_atom": 1}, "notes_on_the_results": {"notes": ["By their coarse meshes of k-points, the list's energies can be several meV off.", "This is the lowest state found from 24 collinear starts. The list's distances and energies, per Co, are from rougher runs with fewer k-points, on the structure relaxed from parallel spins. With the two compared states relaxed and with the full k-points, the best other state of short period (spins opposed in all of the Co1–Co2 pairs at 3.00 Å, none of Co2–Co3 at 3.02 Å and all of Co1–Co3 at 4.25 Å) lies 47 meV per Co higher. An order that turns over less often, as with two layers up and two down, or unevenly, as with one spin in four, lies closer to parallel spins, at +31 meV per Co with the full k-points, but isn't counted as the best other state. The list leaves out further states, from +53 up."]}}